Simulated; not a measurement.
{"formula": "BiAsO4", "space_group": "I4_1/a", "property": "surface energy and band edges", "of": {"face": "(1 0 1)", "termination": "Bi, with O at 0.15 Å beneath it as cut"}, "method": {"name": "r²SCAN on a slab, with HSE06 for the band edges that are marked so", "program": "dft", "known_error": "In our tests on ten faces, ionisation energies were on average 0.4 eV off in HSE06 and 0.8 in r²SCAN, and up to 1.1 and 1.7 too low (MgO), and seven faces' affinities 0.3 and 0.4 eV off on average, and up to 0.9 and 1.2; the surface energy is untested."}, "notes": ["The cut breaks 18.4 Bi–O (2.42 to 2.51 Å) bonds per nm², for the two new faces together.", "The slab is bare and stoichiometric. A learned potential (PET-OMat) chose its cut and starting positions, from which r²SCAN relaxed it, with its middle held. A reconstruction may have been missed.", "The remaining notes are on the crystal's structure and ground state.", "With spin–orbit coupling a gap in r²SCAN is usually too narrow, so it needn't be nearer the real one than the gap without."], "structure": {"origin_choice": 2, "cell": {"a": 5.096, "c": 11.702}, "sites": [["Bi", "4a", 0, 0.25, 0.125], ["As", "4b", 0, 0.25, 0.625], ["O", "16f", 0.14, 0.0044, 0.7023]], "relaxed_in": "r²SCAN", "starting_structure": "a calculated one from the Materials Project", "slab": {"atoms": 60, "thickness_A": 23.4, "surface_cell": {"a": 5.1, "b": 6.87, "gamma": 111.8}}}, "values": {"surface_energy_J_per_m2": 0.57, "ionisation_energy_eV": 6.54, "electron_affinity_eV": 2.99, "ionisation_energy_hse06_eV": 7.09, "electron_affinity_hse06_eV": 2.71, "gap_at_face_eV": 3.55, "tensile_surface_stress_averaged_over_directions_N_per_m": 1.9, "outer_atoms_move_out_from_slab_middle_A": {"Bi": -0.21}}, "ground_state": {"method": "r²SCAN", "program": "dft", "energy_above_hull_meV_per_atom": 0, "magnetic_order": "none"}, "notes_on_the_results": {"notes": ["The values leave out spin–orbit coupling, which takes the crystal's gap from 3.55 to 3.05 eV, and can move both band edges.", "The remaining notes are on the crystal's structure and ground state.", "Without spin–orbit coupling, a wide gap in r²SCAN of an oxide of Bi is typically within about 10% of the measured edge of absorption."]}, "run_times": {"this_property": ["The learned potential PET-OMat, first guess at the structure, which DFT may not use (12 atoms): 11 s on 4 vCPUs (Intel Xeon).", "The learned potential PET-OMat, screening and relaxations of candidate slabs, 3 runs (at most 128 atoms): from 66 s (1 face) to 17 min (13 faces) on 16 vCPUs, summing to 19 min.", "r²SCAN relaxation in a fixed cell (24 atoms, 16 k-points, cell with vacuum, 5 steps): 21 s on 4 vCPUs (Intel Xeon 6975P-C).", "r²SCAN relaxation in a fixed cell, 5 runs (cell with vacuum): from 19 s (36 atoms, 12 k-points, 6 steps) to 39 s (60 atoms, 9 k-points, 8 steps) on 16 vCPUs (AMD EPYC), summing to 2.4 min.", "r²SCAN single point, 8 runs: from 8 s (12 atoms, 63 k-points) to 32 s (36 atoms, 16 k-points, cell with vacuum) on 4 vCPUs, summing to 2.3 min.", "r²SCAN single point, 4 runs (cell with vacuum): from 16 s (60 atoms, 9 k-points) to 21 s (36 atoms, 9 k-points) on 16 vCPUs, summing to 75 s.", "r²SCAN single point with band energies, 3 runs (cell with vacuum): from 28 s (36 atoms, 16 k-points, bands at 38 k-points) to 44 s (60 atoms, 12 k-points, bands at 29 k-points) on 16 vCPUs (AMD EPYC), summing to 1.8 min.", "r²SCAN single point with band energies, 2 runs (12 atoms, bands at 1 k-point): 6 s (32 k-points) and 7 s (4×4×4 k-mesh) on 4 vCPUs (AMD EPYC).", "HSE06 single point with band energies (12 atoms, 32 k-points, bands at 3 k-points): 12 s on 16 vCPUs (AMD EPYC).", "HSE06 single point, 3 runs (cell with vacuum): from 21 s (24 atoms, 9 k-points) to 44 s (36 atoms, 6 k-points) on 16 vCPUs, summing to 97 s.", "Together these used 7.3 vCPU-hours.", "These runs were for 3 cuts of its faces together."]}}